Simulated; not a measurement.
{"formula": "Ca2(SO3)(SO4)", "space_group": "P-1", "property": "Seebeck coefficient against doping and temperature", "of": {"carriers": "holes"}, "method": {"name": "Boltzmann equation at a constant relaxation time, on HSE06's bands with spin–orbit coupling, as our own script fitted them to its levels and r²SCAN's", "program": "The DFT code and BoltzTraP2 26.3.1", "known_error": "In our only tests with gaps over 1 eV in r²SCAN, on three oxides and TiCoSb, whose gaps reach 2.2 eV, it fell short of all 14 measured coefficients, typically by a third. Our checks add no k-points between the lines that a note describes, so a value can occasionally be off by several times what they show, above all where many bands cross near an edge, as in a supercell."}, "notes": ["Each mass is that of one parabolic band with as many holes and the same conductivity or Seebeck coefficient.", "The values without an axis are for grains of all orientations side by side. In so low a symmetry the axes are the conductivity's principal ones, which are found anew at each doping and temperature.", "While one sign of carrier conducts, the coefficient depends on how the relaxation time changes with energy, and not on its length. The second set of values has scattering in proportion to the density of states, which in doped crystals missed measurements by more, nearly always falling short, and sometimes had the wrong sign.", "The highest power factor is sought among the dopings of 10¹⁷ to 10²¹ per cm³ that give the coefficient the carriers' own sign, and leave the Fermi level within 0.5 eV of the gap.", "Doping only moves the Fermi level in the static crystal's bands, which is crude at 10²¹ per cm³. Phonon drag and polarons are left out, and whether the crystal can be so doped or so heated isn't calculated.", "The remaining notes are on the crystal's structure and ground state.", "The gap in r²SCAN is typically 20 to 30% too narrow, by our tests."], "caution": "Some of these results are doubtful; see the notes after them.", "structure": {"cell": {"a": 5.209, "b": 6.384, "c": 9.373, "alpha": 106.23, "beta": 96.15, "gamma": 102.79}, "sites": [["Ca", "2i", 0.16, 0.283, 0.4859], ["Ca", "2i", 0.1777, 0.2733, 0.9515], ["S", "2i", 0.3313, 0.773, 0.8159], ["S", "2i", 0.3492, 0.7367, 0.3063], ["O", "2i", 0.1266, 0.8808, 0.897], ["O", "2i", 0.1614, 0.6211, 0.6618], ["O", "2i", 0.181, 0.6123, 0.1568], ["O", "2i", 0.2103, 0.9045, 0.3854], ["O", "2i", 0.3786, 0.5841, 0.3972], ["O", "2i", 0.3948, 0.6117, 0.8994], ["O", "2i", 0.3761, 0.1563, 0.7067]], "relaxed_in": "r²SCAN", "starting_structure": "a calculated one from the Alexandria database"}, "values": {"net_doping_per_cm3": [1e+18, 1e+19, 1e+20, 1e+21], "seebeck_coefficient_microvolt_per_K": {"300 K": [690, 492, 295, 105], "600 K": [753, 555, 356, 159], "900 K": [785, 587, 388, 189]}, "seebeck_coefficient_with_scattering_by_density_of_states_microvolt_per_K": {"300 K": [648, 449, 253, 69], "600 K": [724, 526, 328, 134], "900 K": [771, 573, 375, 180]}, "seebeck_coefficient_by_axis_microvolt_per_K": {"best conducting": {"300 K": [692, 493, 296, 105], "600 K": [750, 551, 353, 154], "900 K": [779, 580, 382, 182]}, "second": {"300 K": [688, 490, 294, 111], "600 K": [769, 571, 373, 180], "900 K": [807, 609, 411, 214]}, "third": {"300 K": [687, 489, 289, 95], "600 K": [748, 550, 352, 156], "900 K": [782, 583, 385, 186]}}, "conductivity_over_relaxation_time_1e18_per_ohm_m_s": {"300 K": [0.0048, 0.048, 0.47, 3.7], "600 K": [0.0027, 0.027, 0.27, 2.3], "900 K": [0.0018, 0.018, 0.18, 1.6]}, "conductivity_over_relaxation_time_by_axis_1e18_per_ohm_m_s": {"best conducting": {"300 K": [0.01, 0.1, 0.99, 7.9], "600 K": [0.0058, 0.058, 0.57, 4.7], "900 K": [0.0038, 0.038, 0.37, 3.2]}, "second": {"300 K": [0.0026, 0.026, 0.25, 2.0], "600 K": [0.0016, 0.016, 0.15, 1.3], "900 K": [0.0012, 0.012, 0.11, 1.0]}, "third": {"300 K": [0.0017, 0.017, 0.16, 1.2], "600 K": [0.00091, 0.0091, 0.089, 0.73], "900 K": [0.0006, 0.006, 0.059, 0.52]}}, "fermi_level_below_the_valence_band_top_eV": {"300 K": [-0.15, -0.09, -0.03, 0.05], "600 K": [-0.37, -0.25, -0.13, 0.0], "900 K": [-0.6, -0.42, -0.24, -0.05]}, "conductivity_mass_in_electron_masses": {"300 K": [5.9, 5.9, 6.0, 7.6], "600 K": [10, 10, 10, 12], "900 K": [15, 15, 16, 18]}, "seebeck_mass_in_electron_masses": {"300 K": [4.6, 4.6, 4.5, 3.8], "600 K": [3.7, 3.7, 3.7, 3.3], "900 K": [3.2, 3.2, 3.2, 2.9]}, "highest_power_factor_over_relaxation_time_1e10_W_per_m_K2_s": {"300 K": 5.5, "600 K": 6.0, "900 K": 5.8}, "doping_at_that_power_factor_per_cm3": {"300 K": 4e+20, "600 K": 7e+20, "900 K": 9e+20}, "seebeck_coefficient_at_that_power_factor_microvolt_per_K": {"300 K": 183, "600 K": 195, "900 K": 199}, "gap_of_these_bands_eV": 6.37}, "ground_state": {"method": "r²SCAN", "program": "dft", "energy_above_hull_meV_per_atom": 96, "magnetic_order": "none"}, "notes_on_the_results": {"notes": ["The holes are so heavy that they may hop rather than move in bands, which the calculation assumes.", "The bands are r²SCAN's, corrected by a fit to HSE06's own levels at 40 k-points. Near the edges the fit misses a point that is left out of it by about 4 meV, on average.", "The bands have a gap of 6.37 eV, against a gap of 5.22 eV in r²SCAN with spin–orbit coupling.", "Within 0.3 eV of their top, the valence bands have maxima at the zone-boundary point k = (0.5, 0, 0) (one valley) and at the zone-boundary point k = (0.5, 0, −0.5) (one valley, 0.15 eV lower). Here k is in the reciprocal axes of the conventional cell. Valleys with a barrier of under 15 meV between them count as one. Where two bands cross, the interpolation can make the crossing look like a valley.", "The sums count the calculated bands' states within 1.2 eV of the band edges, with BoltzTraP2's limit on the Fermi function's argument (fd._FD_XMAX) set to 60. For the second set, our script finds the mean squared velocity at each energy in bins of 0.005 meV, on up to eight randomly shifted k-meshes.", "BoltzTraP2 interpolated the bands from 1,867 k-points that symmetry leaves distinct, and misses further points near the edges by about 1 meV. The crystal's lattice planes lie up to 8.9 Å apart, so each k-point near a band edge was put on a line of 16 across the zone, at right angles to those planes. As a check, the sums were repeated with lines of half as many, and with a Fourier series that is smoother from one line to the next, each time with other random shifts. That changes the given tables of Seebeck coefficients and conductivities by 1% or less, with a coefficient's size taken as at least 86 μV/K and at most 500."]}, "run_times": {"this_property": ["r²SCAN+SOC single point with band energies, 6 runs (22 atoms, 40 k-points): from 20 s (bands at 10 k-points) to 3.1 min (bands at 71 k-points) on 16 vCPUs (Intel Xeon), summing to 7.8 min.", "Gaussian-process model of a hybrid's correction to the bands, 3 runs: 2 s each on 4 vCPUs (Intel Xeon), summing to 6 s.", "HSE06+SOC single point with band energies, 3 runs (22 atoms, 18 k-points, light settings): from 61 s to 1.9 min (both of those: bands at 9 k-points) on 32 vCPUs, summing to 4.1 min.", "r²SCAN+SOC single point with band energies, 17 runs (22 atoms, 40 k-points): from 56 s (bands at 92 k-points) to 3.6 min (bands at 91 k-points) on 16 vCPUs (Intel Xeon), summing to 37 min.", "BoltzTraP2, band interpolation and Boltzmann transport, 3 runs (22 atoms, 9 bands): from 22 s (935 irreducible k-points) to 47 s (1,867 irreducible k-points) on 4 vCPUs (AMD EPYC), summing to 1.9 min.", "BoltzTraP2, band interpolation and search for valleys (22 atoms, 9 bands, 316 irreducible k-points): 3 s on 4 vCPUs (AMD EPYC).", "Together these used 14 vCPU-hours."]}}